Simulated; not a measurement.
{"formula": "Na2CdUBr8", "space_group": "P2/m", "property": "effective masses", "method": {"name": "r²SCAN+U without spin–orbit coupling or phonons, as the bare bands' conductivity masses, averaged over each edge's carriers at 300 K", "program": "The DFT code and BoltzTraP2 26.3.1"}, "notes": ["A carrier's mass is the harmonic mean over directions.", "The distance to the next band is the least at one k-point, among the states within 0.1 eV of the edge.", "A density-of-states mass is that of one band with both spins which would hold as many carriers.", "The moments are held in their order, which a real crystal may have lost at 300 K. Another order, even of nearly the same energy, can halve or double a heavy mass.", "These masses can depend strongly on the U, and with the same U two codes differed by a quarter in one of our tests. Real carriers in such a crystal may hop as small polarons, which are left out.", "In reality an actinide's 5f bands are much changed by spin–orbit coupling and by correlation, which are left out, so the figures for any edge that is made of them are only a rough guide.", "Coordinates of k are in the reciprocal axes of the conventional cell.", "The remaining notes are on the crystal's structure and ground state.", "The ground state's moments on uranium are the spins alone, without the orbital moments that spin–orbit coupling brings. The real moments on uranium, and their order, may be quite different, or they may vanish.", "In our tests on UO₂, CeO₂ and CeF₃, the gap in r²SCAN+U was about 1 to 3 eV too narrow (against the measured gaps in Chen and Kaltsoyannis, J. Phys. Chem. C 126, 11426, 2022; Lukens et al., Chemical Science, 2023; and Itoh et al., Journal of Luminescence, 2009).", "r²SCAN+U can choose the wrong magnetic order, or give one to a crystal that really has none."], "caution": "Some of these results are doubtful; see the notes after them.", "structure": {"cell": {"a": 6.627, "b": 8.588, "c": 6.88, "beta": 94.32}, "sites": [["Na", "2i", 0, 0.2369, 0], ["Cd", "1g", 0.5, 0, 0.5], ["U", "1h", 0.5, 0.5, 0.5], ["Br", "2m", 0.2566, 0, 0.1843], ["Br", "2n", 0.2424, 0.5, 0.164], ["Br", "4o", 0.2683, 0.2622, 0.6546]], "relaxed_in": "r²SCAN+U (U = 1 eV on uranium)", "starting_structure": "a calculated one from the Alexandria database"}, "values": {"electron_mass_mₑ": 15, "electron_masses_by_direction_mₑ": {"along [101]": 9.4, "along b": 15, "along [10−1]": 34}, "electron_density_of_states_mass_mₑ": 7.5, "effective_density_of_conduction_states_at_300_K_per_cm3": 5.2e+20, "conduction_bottom_at": "zone-boundary point k = (0, 0.5, 0)", "distance_to_the_next_conduction_band_of_its_spin_eV": 0.0, "distance_to_the_conduction_bottom_of_the_other_spin_eV": 1.01, "hole_mass_mₑ": 12, "hole_masses_by_direction_mₑ": {"at 14° from c": 9.6, "along b": 11, "at 14° from the normal to the bc plane": 17}, "hole_density_of_states_mass_mₑ": 6.5, "effective_density_of_valence_states_at_300_K_per_cm3": 4.2e+20, "valence_top_at": "zone-boundary point k = (0.5, 0.5, −0.5)", "distance_to_the_next_valence_band_of_its_spin_eV": 0.0, "distance_to_the_valence_top_of_the_other_spin_eV": 0.38}, "ground_state": {"method": "r²SCAN+U", "program": "dft", "energy_above_hull_meV_per_atom": 42, "magnetic_order": "ferromagnetic", "kind_of_order_is_decided_in_this_method": false}, "notes_on_the_results": {"notes": ["HSE06 puts the conduction bottom at zone-boundary point k = (0, 0, 0.5), so the electrons' masses may differ from these.", "The gap of these bands, 1.70 eV, is well under HSE06's, 3.00, so their edges may be other states than the real ones, or have other shapes.", "The remaining notes are on the crystal's structure and ground state.", "The magnetic order is undecided, since the lowest states are too close to rank with confidence."], "on_the_method": {"known_error": "We have no test on magnets or on bands as narrow as its electrons' and holes', whose masses depend strongly on the functional and the U, and whose real carriers often hop as small polarons."}}, "run_times": {"this_property": ["r²SCAN+U single point with band energies, 4 runs (12 atoms, 96 k-points, spin-polarised): from 55 s (bands at 48 k-points) to 3.5 min (bands at 320 k-points) on 16 vCPUs (Intel Xeon), summing to 7.5 min.", "BoltzTraP2, band interpolation and Boltzmann transport (12 atoms, 8 bands, 226 irreducible k-points): 6 s on 4 vCPUs (AMD EPYC).", "Together these used 2.0 vCPU-hours."]}}